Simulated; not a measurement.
{"property": "adsorption energy", "adsorbate": "GaMe3", "adsorbate_name": "trimethylgallium", "adsorbate_formula": "C3H9Ga", "surface": "bare Pt(111)", "series": ["Adsorption of the compounds MMe3 on bare Pt(111), changing the central atom M", "Adsorption of GaMe3 on the close-packed faces of bare metals, changing the metal"], "definition": "The energy of the slab with one adsorbate, less those of the relaxed clean slab and the free adsorbate, so that a negative one means binding. It has no zero-point, thermal or spin–orbit term.", "method": "Plane-wave PAW DFT, with a dipole correction and Gaussian smearing of 0.2 eV, extrapolated to none. r²SCAN+rVV10 relaxed the slabs at a cutoff of 570 eV with a Γ-centred 3×3 mesh. rev-vdW-DF2 and vdW-DF2 each relaxed the lowest structure and its references again, with no search of its own (so a looser form may be lower in it) and with the slab scaled to its own lattice, at 510 eV (570 for vdW-DF2). The free adsorbate is in a box, at Γ with 0.01 eV of smearing, relaxed from a conformer that the learned potential OrbMol chose. The DFT code's cutoffs are the middle of a smooth edge, and its single points have its search for lower electronic states. The slab's runs have no spin.", "slab": "The slab was cut from the bulk crystal, with 4 atomic layers. The lowest 2 are held at the bulk's places. Its cell has 64 Pt, and one adsorbate on one side, which is 0.94 per nm².", "search": "The learned potential PET-MAD with D3 and another learned potential proposed poses from 240 starts and 48 further moves. DFT took a few steps in 17 trials, and went on to relax 8. The search was for the whole molecule, and didn't look for its reactions, whose products may lie much lower. Starts were put in contact, so a barrier may lie between the gas and a structure here.", "known_errors": "Against 21 measured energies of atoms, CH₃, CO and NO on late transition metals, most at a higher coverage than ours, r²SCAN+rVV10 failed our check. It missed them by 0.55 eV on average (23% of their mean), always binding too strongly, and changes between like cases by 0.14 eV (38%). The other methods' errors in the energies were 20% in rev-vdW-DF2, 8% in vdW-DF2 and 8% in RPBE. For CO and NO alone r²SCAN+rVV10's error was 51%, and it put CO on another site on 4 of 5 metals where it is measured on top. None of those adsorbates had Ga. Against the RPA on its own structures, on Cu, Ru, Mo and TiN, r²SCAN+rVV10 bound molecules more strongly by 0.42 eV on average (44%, in 38 cases), and atoms and radicals by 0.45 eV (12%, in 17). rev-vdW-DF2 did so by 21% and 13%. In 70 random cases, two searches that were at least as thorough as this one differed by over 0.05 eV in five (by up to 1.2 eV, or about 50%), and in a sixth only one of them found a minimum with the molecule whole. So a lower structure is missed in a few per cent or more. In 25 cases, 1.3 to 2 times the area moved the energy by 0.02 eV on average (1%), and 0.19 at most. On ten metallic faces two more held layers moved CO's and O's energies by 0.06 eV on average (2%), and by 0.13 at most.", "notes": ["The energies here count from the unsheared slab, with the crystal's own stacking."], "outcome": "No start stayed whole when DFT relaxed it, even one that began with no bond to the surface, so there is no value for the whole adsorbate. The rest is for the lowest product of those starts or of the same at other sites, which needn't be the lowest that there is.", "energy_of_that_product_eV": {"r²SCAN+rVV10": -3.84, "rev-vdW-DF2": -3.4, "vdW-DF2": -2.79}, "agreement": "The 3 functionals agree on the sign. They span 1.05 eV, or 27% of r²SCAN+rVV10's value.", "in_r²SCAN+rVV10": {"geometry": {"about": "A bond here is a distance within 0.4 Å of the sum of two covalent radii, or 0.3 Å with H.", "binding": "It is split into CH3Ga (bonded to the surface's Pt) and 2 × CH3 (bonded to the surface's Pt). Within the adsorbate 2 Ga–C bonds opened.", "bonds_to_the_surface": {"adsorbate Ga (which had bonds to 3 C) to surface Pt": {"ang": [2.44, 2.47, 2.48], "bond_index_ICOBI": [0.53, 0.5, 0.49]}, "adsorbate C (which had bonds to 1 Ga and 3 H) to surface Pt": {"ang": [2.06, 2.06], "bond_index_ICOBI": [0.72, 0.72]}}, "height_of_its_lowest_Ga_over_the_outermost_Pt_ang": 1.87, "its_most_changed_bonds_free_and_adsorbed_ang": {"Ga–C": [[1.96, 1.938]]}, "largest_move_in_the_slab_but_for_H_ang": {"Pt": 0.22}, "shortest_distance_to_its_periodic_images_ang": 5.27}, "rVV10's_term_within_the_whole_eV": -0.59, "bader_charges_e": {"net_on_the_adsorbate's_atoms": 0.68, "at_its_closest_bonds_before_and_after": {"adsorbate Ga (which had bonds to 3 C)": [1.31, 1.05], "adsorbate C (which had bonds to 1 Ga and 3 H)": [-0.41, -0.07], "surface Pt": [-0.05, -0.24]}}, "dipole_of_the_free_adsorbate_debye": 0.0, "work_function_clean_and_covered_eV": [5.82, 4.83], "d_band_centre_of_the_clean_site_from_the_fermi_level_eV": {"Pt": -2.36}, "other_relaxed_structures": [{"binding": "It is split into CH3Ga (bonded to the surface's Pt) and 2 × CH3 (bonded to the surface's Pt). Within the adsorbate 2 Ga–C bonds opened.", "energy_from_the_same_zero_eV": -3.79}], "structure": {"about": "In Å, from the slab's nearest atom, with z along the outward normal.", "cell_ang": [[11.102, 0.0, 0.0], [-5.551, 9.615, 0.0], [0.0, 0.0, 28.0]], "adsorbate": ["Ga -2.83 -3.19 1.71", "C 0.02 0.03 2.05", "H -0.99 0.24 2.40", "H 0.36 -0.95 2.41", "H 0.71 0.81 2.38", "C -2.78 -3.16 3.64", "H -2.44 -4.12 4.02", "H -3.79 -2.96 4.02", "H -2.10 -2.38 3.97", "C 0.18 -4.92 2.07", "H -0.66 -5.51 2.45", "H 0.14 -3.90 2.46", "H 1.12 -5.38 2.34"], "nearest_atoms_of_the_slab": ["Pt 0.00 0.00 0.00", "Pt 0.03 -4.83 0.02", "Pt -4.21 -2.38 -0.13", "Pt -2.78 -4.85 -0.12", "Pt -1.37 -2.39 -0.13", "Pt 2.78 -4.81 -0.21", "Pt 1.39 2.40 -0.21", "Pt 1.38 -7.23 -0.21", "Pt 1.39 -2.41 -0.21", "Pt -2.79 0.02 -0.20", "Pt -1.39 -7.23 -0.20", "Pt 2.78 0.00 -0.21", "Pt -1.40 2.40 -0.20", "Pt -5.57 -4.82 -0.20"]}}, "as_the_other_functionals_relaxed_it": {"rev-vdW-DF2": {"lattice_longer_by_percent": 0.7, "bond_from_its_Ga_to_Pt_ang": 2.47}, "vdW-DF2": {"lattice_longer_by_percent": 4.9, "bond_from_its_Ga_to_Pt_ang": 2.52}}, "orbital_levels_from_the_vacuum_eV": {"about": "An empty level within 1.2 eV of the vacuum is left out.", "r²SCAN+rVV10": {"free_adsorbate": {"highest_filled": -6.41}}}, "runs_below": "They are those on the slab with its adsorbate, and any that ran out of memory. The references' had like inputs, and are left out with their warnings. The first steps were stopped after six on purpose, which the DFT code can call a failure.", "run_times": ["relaxations with a learned potential, and not DFT (77 atoms): 22 s on one shared H100.", "search for poses with the learned potential PET-MAD-S 1.6.0 and D3 (77 atoms): 1,608 s on 16 vCPUs (AMD EPYC).", "r²SCAN+rVV10 first steps from several poses in the DFT code, 6 runs (77 atoms): 547 to 2,290 s each on 8 vCPUs (AMD EPYC).", "r²SCAN+rVV10 relaxation, 8 runs (77 atoms): 144 to 2,893 s each on 8 vCPUs (AMD EPYC).", "r²SCAN+rVV10 single point, 2 runs (77 atoms): 443 to 931 s each on 8 vCPUs (AMD EPYC).", "rev-vdW-DF2 relaxation (77 atoms): 147 s on 8 vCPUs (AMD EPYC).", "rev-vdW-DF2 single point (77 atoms): 97 s on 8 vCPUs (AMD EPYC).", "vdW-DF2 relaxation (77 atoms): 667 s on 8 vCPUs (AMD EPYC).", "vdW-DF2 single point (77 atoms): 61 s on 16 vCPUs (AMD EPYC)."]}